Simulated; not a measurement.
{"material": "Ni₃Ge on AlGaAs₂(001)", "family": "metallic compounds on III–V and II–VI semiconductors", "design": {"semiconductor": "AlGaAs2", "face": "(001)", "contact": "Ni3Ge"}, "name": "Ni₃Ge on AlGaAs₂(001)", "semiconductor": "AlGaAs2", "semiconductor_face": "(001)", "contact": "Ni3Ge", "contact_structure": "Cu₃Au type", "contact_space_group": "Pm-3m", "spin": "none, so any magnetic order is left out", "terminating_element": null, "segregated_element": null, "method": "Periodic cells of alternating semiconductor and contact, each with two interfaces and its own orientation of the contact, which takes the strain. The learned potential PET-MAD chose each cell's endings and arrangement. Our DFT code then relaxed all but the semiconductor's middle in r²SCAN (PAW, 480 eV). A barrier joins r²SCAN's Fermi level to the bulk's HSE06 band edges through the electrostatic potential in that middle, with spin–orbit coupling in the valence edge. It and the interface energy are means of the cell's two interfaces. The interface energy is against the bulk semiconductor and the strained contact, whose strain energy is the learned potential's, at the chemical potentials given, which are in the middle of any range that is left free, and against the pure element for any added atoms. That with no reservoir has each cell at the potentials that favour it least, of those that the two crystals allow with the difference between the two mixed elements held as given. A relaxation has settled once its forces are under 0.12 eV/Å and the next step promises under 0.03 eV, or once they are under 0.35 eV/Å and two steps have gained under 0.03 eV.", "check_against_measurements": {"summary": "This method failed its comparison with measurements on such contacts. Against 47 published barriers of cleanly laid contacts on III–V crystals, nearly all pure metals and two on an antimony-covered face, it was 0.30 eV off (root mean square), and 0.19 eV too low on average. The difference between two contacts on one crystal was 0.22 eV off, which is worse than the 0.17 eV of predicting none, though the difference between two semiconductors under one metal did beat that. These compounds, the ordered alloys and interface energies are unchecked. So these values are this method's, and aren't known to be a real contact's.", "properties": {}}, "notes": ["with one cell, the barrier is that of the arrangement found, and another search could give a different one", "arsenic's chemical potential is against its layers as r²SCAN relaxed them, which lie much further apart than in grey arsenic", "every interface is clean and at 0 K; the search lets the outer 3 to 4 Å of each crystal mix, which for a reactive metal can take up most or all of the contact, as that may be only 11 Å thick", "the search is short and can miss the lowest arrangement, and the barriers have no image lowering or band bending", "the k-mesh is shifted to leave out the zone's centre, so states at a band's very edge aren't sampled; a negative barrier means that the Fermi level lies in the band, and its size is rough", "VASP supplied the band edges' small steps from the k-mesh to the true extrema, and the spin–orbit shift", "the two mixed elements' chemical potentials differ as the energies of formation of AlAs and GaAs do, or as nearly as the contact allows", "AlGaAs₂ is an ordered crystal, which stands for the alloy with equal parts", "a parent compound's calculated gap is 0.2 to 0.4 eV too narrow, so this crystal's is probably narrower than the real alloy's"], "caution": "Some of these results are doubtful; see the notes after them.", "electron_barrier_eV": 0.82, "hole_barrier_eV": 0.92, "hse06_band_gap_eV": 1.74, "interface_energy_J_per_m2": 1.05, "interface_energy_with_no_reservoir_J_per_m2": 1.38, "values_are": "means over the cells", "cells_without_a_result": 0, "barrier_standard_error_eV": 0.26, "barrier_standard_error_is": "from the difference between a cell's two interfaces", "chemical_potentials_against_the_elements_eV": {"Al": -0.79, "Ga": -0.45, "As": -0.45, "Ni": -0.16, "Ge": -0.49}, "cells": [{"contact_face": "(100)", "contact_strains_percent": [1.6, 1.6], "area_angstrom2": 64.5, "formula": "Al16As34Ga16Ge20Ni71", "electron_barrier_eV": 0.82, "hole_barrier_eV": 0.92, "interface_energy_J_per_m2": 1.05, "rough_electron_barriers_at_the_semiconductors_upper_and_lower_faces_from_the_field_in_its_middle_eV": [0.55, 1.08], "k_mesh": [4, 4, 1], "largest_force_eV_per_angstrom": 0.042, "relaxation_settled": true, "thickest_mixed_layer_angstrom": 0.7, "contact_atoms": 91, "contact_atoms_over_3.6_angstrom_from_the_semiconductors": 59, "structure_from_the_learned_potential": {"lattice_angstrom": [[8.029, 0.0, 0.0], [0.0, 8.029, 0.0], [1.689, 0.7, 38.86]], "species": ["Ni", "Ni", "Ni", "Ni", "Ni", "Ge", "Ge", "Ge", "Ge", "Ge", "Ni", "Ni", "Ni", "Ni", "Ni", "Ni", "Ni", "Ni", "Ni", "Ni", "As", "As", "As", "Al", "Al", "Ni", "Al", "As", "As", "As", "As", "Ga", "Ga", "Ga", "Ga", "As", "As", "As", "As", "Al", "Al", "Al", "Al", "As", "As", "As", "As", "Ga", "Ga", "Ga", "Ga", "As", "As", "As", "As", "Al", "Al", "Al", "Al", "As", "As", "As", "As", "Ga", "Ga", "Ga", "Ga", "As", "As", "As", "As", "Al", "Al", "Al", "Al", "As", "As", "As", "As", "Ga", "Ga", "Al", "Ga", "Ga", "As", "As", "As", "Ni", "Ni", "Ni", "Ni", "Ni", "Ni", "Ni", "Ni", "Ni", "Ni", "Ge", "Ge", "Ge", "Ge", "Ge", "Ni", "Ni", "Ni", "Ni", "Ni", "Ni", "Ni", "Ni", "Ni", "Ni", "Ni", "Ni", "Ni", "Ni", "Ni", "Ni", "Ni", "Ni", "Ni", "Ni", "Ge", "Ge", "Ge", "Ge", "Ge", "Ni", "Ni", "Ni", "Ni", "Ni", "Ni", "Ni", "Ni", "Ni", "Ni", "Ni", "Ni", "Ni", "Ni", "Ni", "Ge", "Ge", "Ge", "Ge", "Ge", "Ni", "Ni", "Ni", "Ni", "Ni", "Ni", "Ni", "Ni", "Ni", "Ni"], "cartesian_positions_angstrom": [[0.469, 1.158, -14.043], [3.609, 2.843, -14.034], [5.236, 7.595, -13.994], [6.806, 4.424, -13.994], [2.045, 5.991, -13.976], [6.034, 1.999, -13.996], [2.831, 0.36, -13.962], [1.24, 3.614, -13.944], [7.662, 6.792, -13.921], [4.417, 5.22, -13.9], [7.667, 2.734, -12.357], [6.918, 0.413, -12.326], [2.012, 1.956, -12.321], [4.412, 1.248, -12.314], [5.166, 3.586, -12.245], [0.457, 5.194, -12.228], [1.257, 7.567, -12.207], [3.598, 6.838, -12.196], [6.047, 6.006, -12.181], [2.782, 4.486, -12.137], [5.313, 7.798, -10.885], [6.871, 4.224, -10.877], [3.463, 2.768, -10.786], [0.527, 1.187, -10.687], [1.944, 6.103, -10.4], [6.123, 1.99, -10.194], [6.013, 5.988, -9.436], [4.404, 2.094, -8.576], [3.79, 5.942, -8.522], [7.841, 1.94, -8.506], [0.182, 6.119, -8.465], [3.959, 8.011, -7.199], [0.058, 4.032, -7.158], [4.04, 4.023, -7.055], [-0.03, 0.021, -7.004], [5.948, -0.005, -5.676], [6.078, 4.023, -5.68], [2.02, 0.032, -5.669], [2.017, 3.981, -5.67], [6.022, 6.022, -4.256], [6.022, 2.007, -4.256], [2.007, 6.022, -4.256], [2.007, 2.007, -4.256], [0.0, 6.022, -2.844], [0.0, 2.007, -2.844], [4.015, 6.022, -2.844], [4.015, 2.007, -2.844], [0.0, 0.0, -1.422], [0.0, 4.015, -1.422], [4.015, 0.0, -1.422], [4.015, 4.015, -1.422], [6.022, 0.0, 0.0], [6.022, 4.015, 0.0], [2.007, 0.0, 0.0], [2.007, 4.015, 0.0], [6.022, 6.022, 1.411], [6.022, 2.007, 1.411], [2.007, 6.022, 1.411], [2.007, 2.007, 1.411], [0.0, 6.022, 2.822], [0.0, 2.007, 2.822], [4.015, 6.022, 2.822], [4.015, 2.007, 2.822], [0.0, 0.0, 4.245], [0.0, 4.015, 4.245], [4.015, 0.0, 4.245], [4.015, 4.015, 4.245], [6.053, -0.039, 5.699], [6.006, 4.042, 5.681], [1.981, 0.006, 5.682], [2.024, 4.031, 5.669], [5.929, 2.011, 7.036], [2.048, 2.031, 7.072], [2.048, 6.027, 7.084], [6.031, 6.004, 7.176], [7.973, 2.3, 8.469], [3.987, 1.539, 8.455], [0.102, 5.795, 8.596], [3.988, 6.072, 8.652], [7.803, 0.042, 9.156], [4.226, 3.744, 9.161], [7.784, 2.697, 10.981], [0.588, 5.34, 11.117], [3.688, 6.646, 11.152], [2.249, 1.8, 11.26], [5.234, 3.632, 11.341], [6.841, 0.093, 11.348], [1.326, 3.524, 12.604], [6.128, 1.894, 12.616], [6.985, 4.341, 12.641], [0.51, 1.087, 12.696], [2.128, 5.92, 12.757], [2.929, 0.25, 12.766], [3.716, 2.694, 12.803], [5.258, 7.471, 12.793], [7.754, 6.7, 12.852], [4.507, 5.137, 12.854], [7.744, 2.704, 14.436], [4.524, 1.09, 14.457], [2.892, 4.3, 14.456], [1.323, 7.521, 14.465], [6.14, 5.894, 14.474], [2.072, 1.91, 14.473], [0.511, 5.045, 14.483], [5.398, 3.455, 14.487], [6.911, 0.359, 14.493], [3.704, 6.723, 14.541], [1.31, 3.492, 16.225], [6.128, 1.893, 16.241], [2.911, 0.304, 16.211], [7.734, 6.715, 16.173], [4.526, 5.087, 16.188], [0.505, 1.092, 16.209], [5.33, 7.513, 16.21], [2.102, 5.902, 16.211], [6.934, 4.3, 16.224], [3.719, 2.696, 16.179], [2.118, 1.895, 17.946], [6.939, 0.274, 17.946], [3.72, 6.705, 17.934], [0.502, 5.114, 17.944], [5.314, 3.5, 17.947], [7.735, 2.693, 17.95], [4.52, 1.089, 17.944], [1.309, 7.512, 17.942], [6.128, 5.906, 17.94], [2.92, 4.299, 17.942], [1.309, 3.5, 19.679], [6.128, 1.89, 19.675], [2.914, 0.285, 19.676], [7.733, 6.709, 19.686], [4.521, 5.104, 19.678], [0.507, 1.088, 19.68], [5.322, 7.511, 19.676], [2.112, 5.906, 19.675], [6.93, 4.3, 19.678], [3.716, 2.693, 19.685], [2.106, 1.888, 21.416], [6.927, 0.289, 21.414], [3.714, 6.706, 21.407], [0.513, 5.102, 21.416], [5.332, 3.495, 21.407], [7.736, 2.693, 21.422], [4.521, 1.084, 21.416], [1.309, 7.507, 21.421], [6.13, 5.908, 21.417], [2.914, 4.301, 21.418], [1.313, 3.501, 23.165], [6.12, 1.89, 23.158], [2.918, 0.264, 23.142], [7.73, 6.712, 23.151], [4.519, 5.112, 23.131], [0.505, 1.08, 23.156], [5.325, 7.507, 23.151], [2.108, 5.9, 23.168], [6.926, 4.31, 23.141], [3.723, 2.695, 23.126]]}, "structure_relaxed_in_r2scan": {"lattice_angstrom": [[8.029, 0.0, 0.0], [0.0, 8.029, 0.0], [1.685, 0.703, 38.883]], "species": ["Ni", "Ni", "Ni", "Ni", "Ni", "Ge", "Ge", "Ge", "Ge", "Ge", "Ni", "Ni", "Ni", "Ni", "Ni", "Ni", "Ni", "Ni", "Ni", "Ni", "As", "As", "As", "Al", "Al", "Ni", "Al", "As", "As", "As", "As", "Ga", "Ga", "Ga", "Ga", "As", "As", "As", "As", "Al", "Al", "Al", "Al", "As", "As", "As", "As", "Ga", "Ga", "Ga", "Ga", "As", "As", "As", "As", "Al", "Al", "Al", "Al", "As", "As", "As", "As", "Ga", "Ga", "Ga", "Ga", "As", "As", "As", "As", "Al", "Al", "Al", "Al", "As", "As", "As", "As", "Ga", "Ga", "Al", "Ga", "Ga", "As", "As", "As", "Ni", "Ni", "Ni", "Ni", "Ni", "Ni", "Ni", "Ni", "Ni", "Ni", "Ge", "Ge", "Ge", "Ge", "Ge", "Ni", "Ni", "Ni", "Ni", "Ni", "Ni", "Ni", "Ni", "Ni", "Ni", "Ni", "Ni", "Ni", "Ni", "Ni", "Ni", "Ni", "Ni", "Ni", "Ni", "Ge", "Ge", "Ge", "Ge", "Ge", "Ni", "Ni", "Ni", "Ni", "Ni", "Ni", "Ni", "Ni", "Ni", "Ni", "Ni", "Ni", "Ni", "Ni", "Ni", "Ge", "Ge", "Ge", "Ge", "Ge", "Ni", "Ni", "Ni", "Ni", "Ni", "Ni", "Ni", "Ni", "Ni", "Ni"], "cartesian_positions_angstrom": [[0.473, 1.156, -14.056], [3.613, 2.851, -14.05], [5.241, 7.594, -13.998], [6.796, 4.427, -13.999], [2.053, 5.986, -13.993], [6.033, 2.002, -14.002], [2.832, 0.364, -13.973], [1.248, 3.613, -13.96], [7.674, 6.792, -13.915], [4.413, 5.221, -13.895], [7.684, 2.731, -12.382], [6.922, 0.411, -12.329], [2.014, 1.963, -12.324], [4.409, 1.256, -12.33], [5.178, 3.578, -12.252], [0.46, 5.193, -12.237], [1.263, 7.57, -12.21], [3.608, 6.85, -12.207], [6.051, 6.0, -12.178], [2.78, 4.498, -12.128], [5.303, 7.812, -10.895], [6.901, 4.196, -10.89], [3.474, 2.781, -10.801], [0.531, 1.191, -10.702], [1.954, 6.103, -10.416], [6.137, 1.978, -10.151], [6.022, 5.983, -9.486], [4.379, 2.098, -8.578], [3.8, 5.952, -8.519], [7.893, 1.935, -8.502], [0.182, 6.112, -8.464], [3.946, 8.017, -7.195], [0.059, 4.026, -7.159], [4.019, 4.024, -7.055], [-0.025, 0.022, -7.005], [5.947, -0.004, -5.679], [6.07, 4.023, -5.686], [2.017, 0.027, -5.655], [2.009, 3.986, -5.656], [6.022, 6.022, -4.256], [6.022, 2.007, -4.256], [2.007, 6.022, -4.256], [2.007, 2.007, -4.256], [0.0, 6.022, -2.844], [0.0, 2.007, -2.844], [4.015, 6.022, -2.844], [4.015, 2.007, -2.844], [0.0, 0.0, -1.422], [0.0, 4.015, -1.422], [4.015, 0.0, -1.422], [4.015, 4.015, -1.422], [6.022, 0.0, 0.0], [6.022, 4.015, 0.0], [2.007, 0.0, 0.0], [2.007, 4.015, 0.0], [6.022, 6.022, 1.411], [6.022, 2.007, 1.411], [2.007, 6.022, 1.411], [2.007, 2.007, 1.411], [0.0, 6.022, 2.822], [0.0, 2.007, 2.822], [4.015, 6.022, 2.822], [4.015, 2.007, 2.822], [0.0, 0.0, 4.245], [0.0, 4.015, 4.245], [4.015, 0.0, 4.245], [4.015, 4.015, 4.245], [6.047, -0.048, 5.686], [6.009, 4.043, 5.67], [1.981, -0.003, 5.672], [2.024, 4.029, 5.663], [5.936, 2.005, 7.02], [2.057, 2.022, 7.066], [2.045, 6.023, 7.102], [6.032, 5.998, 7.182], [7.98, 2.297, 8.443], [4.0, 1.545, 8.44], [0.094, 5.797, 8.603], [3.993, 6.092, 8.653], [7.81, 0.05, 9.175], [4.204, 3.752, 9.191], [7.794, 2.695, 10.973], [0.589, 5.322, 11.135], [3.694, 6.658, 11.162], [2.243, 1.806, 11.238], [5.259, 3.635, 11.352], [6.82, 0.105, 11.358], [1.333, 3.516, 12.618], [6.128, 1.902, 12.635], [6.986, 4.34, 12.653], [0.505, 1.084, 12.695], [2.126, 5.928, 12.75], [2.924, 0.264, 12.758], [3.718, 2.696, 12.79], [5.251, 7.477, 12.786], [7.744, 6.699, 12.847], [4.506, 5.137, 12.848], [7.744, 2.71, 14.452], [4.519, 1.081, 14.472], [2.886, 4.313, 14.459], [1.329, 7.512, 14.47], [6.132, 5.902, 14.49], [2.068, 1.911, 14.456], [0.508, 5.053, 14.482], [5.4, 3.454, 14.481], [6.908, 0.36, 14.491], [3.704, 6.72, 14.535], [1.312, 3.491, 16.224], [6.126, 1.897, 16.246], [2.904, 0.306, 16.212], [7.73, 6.717, 16.174], [4.529, 5.084, 16.19], [0.504, 1.092, 16.204], [5.328, 7.519, 16.218], [2.102, 5.902, 16.217], [6.937, 4.301, 16.23], [3.716, 2.697, 16.167], [2.12, 1.898, 17.954], [6.941, 0.278, 17.947], [3.721, 6.705, 17.933], [0.503, 5.113, 17.945], [5.304, 3.498, 17.952], [7.737, 2.691, 17.964], [4.516, 1.097, 17.957], [1.306, 7.517, 17.952], [6.127, 5.906, 17.951], [2.918, 4.294, 17.953], [1.31, 3.502, 19.69], [6.126, 1.889, 19.681], [2.915, 0.284, 19.682], [7.732, 6.711, 19.685], [4.52, 5.104, 19.687], [0.507, 1.09, 19.689], [5.323, 7.512, 19.679], [2.113, 5.908, 19.675], [6.931, 4.3, 19.679], [3.716, 2.694, 19.704], [2.102, 1.885, 21.429], [6.928, 0.289, 21.42], [3.709, 6.709, 21.415], [0.509, 5.111, 21.419], [5.34, 3.496, 21.415], [7.735, 2.696, 21.429], [4.522, 1.081, 21.429], [1.306, 7.506, 21.429], [6.129, 5.912, 21.423], [2.91, 4.308, 21.431], [1.305, 3.502, 23.174], [6.126, 1.891, 23.17], [2.916, 0.262, 23.154], [7.73, 6.717, 23.164], [4.522, 5.118, 23.133], [0.503, 1.081, 23.171], [5.328, 7.51, 23.164], [2.103, 5.899, 23.187], [6.93, 4.314, 23.148], [3.724, 2.696, 23.129]]}}], "notes_on_the_results": {"notes": ["the search could add or remove atoms at the chemical potentials given, as if from a reservoir, and the interface energy includes what that gained; had the two crystals been their only source, with pure elements left over or the alloy's proportions shifted, the same cells would give 1.38 J/m², or less if those elements reacted in turn", "along (001) this ordered alloy is a stack of pure planes, and the search tried only three of each face's four endings, so which parent compound's layer meets the contact, and a surplus of up to a plane, may come from that limit or from only a slight preference"]}, "run_times": ["structure search with the learned potential PET-MAD (157 atoms): 968 s on 16 vCPUs (AMD EPYC).", "r²SCAN relaxation in our DFT code (157 atoms): 172 s on 16 vCPUs (AMD EPYC).", "r²SCAN single point in our DFT code (157 atoms): 2,851 s on 16 vCPUs (AMD EPYC)."]}